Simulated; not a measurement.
{"formula": "GaAl3Sb4", "space_group": "P-43m", "property": "point defect", "of": {"defect": "Si on Al's site"}, "method": {"name": "DD-RSH-CAM supercell at one k-point, with the atoms held where r²SCAN+rVV10 left them after a search in PBEsol, and corrected for its size", "program": "VASP 6.6.1, with our DFT code for the band gap and the permittivities, and pydefect 0.10.1 for the correction", "known_error": "Seventeen donors' levels were 0.19 eV from measured ones on average, but the six deeper than 0.1 eV were 0.4 off and the worst 1.7."}, "notes": ["Charges from +1 to −3 were calculated, in a supercell of 48 atoms whose images lie 10.6 Å apart. There, at one mean-value k-point, away from Γ, VASP relaxed 15 defect structures with PBEsol, and then, with r²SCAN+rVV10, the best at each charge that the defect held. A relaxation stops, often at its first step in the second functional, once it is predicted to gain under 4 meV more in the first or 8 meV in the second, and that gain is counted. One that runs out of steps may have up to 50 meV left. The size correction (after Kumagai and Oba) uses a static permittivity of 12.5.", "A DX centre isn't ruled out, since the search has missed that deep state of charge −1 in other such donors. Only the nearest neighbours are listed, so longer bonds may be left out.", "A shallow level's depth isn't the hybrid's own, since the model takes its mass and permittivity from the study in r²SCAN.", "The remaining notes are on the crystal's structure and ground state.", "Without spin–orbit coupling, a narrow gap in r²SCAN+rVV10 of a compound of Sb, Te, Hg or Tl can be too wide as well as too narrow.", "With spin–orbit coupling a gap in r²SCAN+rVV10 is usually too narrow, so it needn't be nearer the real one than the gap without."], "values": {"host_band_gap_eV": 1.23, "stable_charges": [1, 0], "transition_levels": [{"charges": "+1/0", "above_valence_band_eV": 1.22, "below_conduction_band_eV": 0.01, "kind": "shallow donor"}]}, "structure": {"cell": {"a": 6.146}, "sites": [["Ga", "1a", 0, 0, 0], ["Al", "3c", 0, 0.5, 0.5], ["Sb", "4e", 0.2494, 0.2494, 0.2494]], "relaxed_in": "r²SCAN+rVV10", "starting_structure": "an ordered model of a disordered alloy, made by putting other elements into a structure from the Materials Project or the Crystallography Open Database and relaxing it with the learned potential PET-OMat"}, "ground_state": {"method": "r²SCAN+rVV10", "program": "our DFT code", "energy_above_hull_meV_per_atom": 2, "magnetic_order": "none"}, "notes_on_the_results": {"notes": ["VASP then ran DD-RSH-CAM on two of the defect's structures and on the perfect cell, with the atoms held. Those are the states that were stable in r²SCAN or might become so, and the hybrid hasn't tested any other charge. The valence-band top is the perfect cell's highest level, moved by r²SCAN's step from its k-point to the true top, and the gap of 1.2 eV is DD-RSH-CAM's by our DFT code. These values leave out spin–orbit coupling, which narrows the ground state's gap by 0.21 eV. DD-RSH-CAM's share of exact exchange falls from 100% at short range to 9% at long range, which is the inverse of the crystal's electronic permittivity, and is half way between at 0.4 Å.", "As the Fermi level rises through the gap, the defect's charge goes from +1 to 0. (+1/0) is shallow: no deeper state of its electron was found, and a hydrogen-like model with a calculated band mass of 0.14 free-electron masses binds it by roughly 0.012 eV. No negative state was found to be stable in the gap.", "Counting from the valence-band top, the study from r²SCAN+rVV10's energies, in HSE06's gap of 1.1 eV, has (+1/0) shallow, about 0.012 eV from the conduction-band bottom by a hydrogen-like model.", "At a charge of +1, it has 4 Sb at 2.62 Å, where Al had 4 Sb at 2.66 Å."]}, "run_times": {"this_property": ["Our DFT code, r²SCAN DFPT permittivity and Born charges with their ground state (8 atoms, 5×5×5 k-mesh, 7×7×7 k-mesh for the density and further k-points of its own for the field's response): 25 s on 16 vCPUs (AMD EPYC).", "Our DFT code, RPA@r²SCAN dielectric matrix at one q-point with its ground state (8 atoms, 4 k-points, 968 empty bands, 150 eV screening cutoff): 12 s on 16 vCPUs (AMD EPYC).", "Our DFT code, DD-RSH-CAM single point (8 atoms, 54 k-points): 22 s on 16 vCPUs (AMD EPYC).", "Our DFT code, r²SCAN single point, 2 runs (8 atoms): 5 s (54 k-points) and 8 s (256 k-points) on 4 vCPUs (AMD EPYC).", "Our DFT code, r²SCAN single point with band energies, 3 runs (8 atoms, 5×5×5 k-mesh): from 6 s (bands at 4 k-points) to 11 s (bands at 36 k-points) on 4 vCPUs (AMD EPYC), summing to 23 s.", "Our DFT code, HSE06 single point (8 atoms, 54 k-points): 17 s on 16 vCPUs (AMD EPYC).", "Our DFT code, r²SCAN DFPT Γ-point phonons, permittivity and Born charges with their ground state (8 atoms, 5×5×5 k-mesh, 7×7×7 k-mesh for the density and further k-points of its own for the field's response): 27 s on 16 vCPUs (AMD EPYC).", "pydefect, finite-size charge corrections, 17 runs: 2 to 3 s each on 4 vCPUs (AMD EPYC), summing to 44 s.", "Its runs, timed or not, include those on the perfect crystal, and the semilocal search for the defect's structures."]}}